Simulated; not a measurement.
{"material": "amorphous Si₆₇La₁₉Al₁₄ oxynitride with 60% N", "nominal_atomic_percent": {"Al": 5.81, "La": 7.88, "N": 35.12, "O": 23.41, "Si": 27.78}, "how_its_cells_were_made": "The learned potential PET-MAD-S 1.6 cooled 6 melts of about 101 atoms (starting temperature 3700 to 4200 K) at 81 to 92 K/ps, with its pressure corrected to DFT's, to 45% of their starting temperature, and then to 300 K in a few ps. VASP, in r²SCAN+rVV10 without spin, then relaxed each glass's atoms and volume at 0 K. Springs kept the hot anions from pairing. So fast a quench leaves more disorder than a real glass has, and the composition may really crystallise or unmix.", "cell": "Number 5 of 6. One cell's values scatter about the glass's.", "atoms_in_the_cell": {"Al": 5, "La": 8, "N": 35, "O": 23, "Si": 28}, "structure": {"method": "A learned potential's quench, last relaxed in r²SCAN+rVV10 by our DFT code.", "cubic_cell_side_angstrom": 10.768, "positions_angstrom": {"Al": [[10.38, 4.79, 2.71], [3.95, 3.32, 5.34], [2.62, 7.25, 8.56], [10.48, 0.06, 8.24], [10.41, 2.98, 9.7]], "La": [[2.23, 10.51, 10.44], [2.93, 5.54, 2.99], [7.58, 9.2, 9.4], [5.71, 1.31, 7.31], [1.61, 8.81, 5.48], [6.82, 6.24, 3.36], [5.29, 5.42, 9.96], [8.24, 9.22, 5.68]], "N": [[7.32, 5.29, 0.9], [1.06, 4.82, 6.53], [3.6, 7.6, 4.35], [3.56, 1.07, 8.85], [2.78, 5.85, 0.52], [9.65, 3.52, 1.65], [5.76, 7.22, 6.22], [5.49, 7.98, 2.38], [3.71, 0.35, 6.12], [4.1, 10.35, 3.21], [0.6, 7.22, 3.54], [1.22, 4.24, 3.54], [7.36, 2.4, 0.66], [10.07, 9.39, 9.25], [0.8, 6.98, 8.56], [8.63, 3.71, 9.75], [3.5, 7.89, 7.06], [9.53, 6.35, 1.96], [3.03, 5.35, 8.58], [7.68, 9.47, 3.35], [10.06, 10.46, 4.39], [9.79, 4.89, 4.67], [3.99, 1.14, 0.7], [3.7, 5.15, 5.79], [8.89, 0.79, 2.06], [2.96, 8.39, 9.94], [6.04, 1.61, 2.85], [6.98, 5.4, 8.36], [0.66, 7.73, 0.49], [9.1, 6.71, 9.91], [5.66, 2.8, 9.35], [2.97, 2.85, 6.86], [10.61, 7.34, 6.1], [6.33, 10.5, 1.18], [0.1, 2.29, 5.34]], "O": [[8.02, 7.64, 7.36], [7.36, 5.3, 5.74], [2.84, 8.23, 1.92], [7.62, 3.56, 3.89], [10.05, 9.16, 2.0], [5.2, 4.35, 3.33], [1.39, 0.19, 7.63], [6.04, 9.71, 7.38], [5.6, 7.76, 8.97], [3.52, 2.19, 4.03], [0.86, 4.17, 9.9], [7.62, 0.99, 8.99], [10.41, 2.06, 8.18], [10.7, 1.61, 0.05], [1.79, 0.22, 4.4], [8.6, 7.25, 4.44], [0.53, 1.54, 2.66], [8.5, 2.93, 6.36], [9.35, 0.38, 6.86], [7.63, 8.06, 0.9], [5.66, 2.78, 5.37], [9.59, 5.24, 7.69], [3.39, 3.49, 10.43]], "Si": [[8.24, 3.84, 0.76], [10.67, 7.66, 2.04], [0.13, 6.14, 7.25], [2.38, 7.51, 0.47], [7.27, 1.11, 1.74], [2.35, 4.72, 10.07], [5.16, 8.31, 7.5], [0.55, 4.0, 5.06], [8.35, 4.13, 5.25], [6.04, 3.01, 3.78], [4.9, 0.56, 1.97], [4.05, 8.59, 3.02], [2.77, 1.16, 7.33], [9.19, 10.14, 2.97], [7.25, 2.38, 9.74], [9.79, 1.95, 6.64], [10.14, 1.87, 1.58], [2.67, 4.53, 7.1], [8.42, 6.59, 0.71], [4.13, 6.83, 5.77], [4.22, 2.1, 10.07], [6.75, 9.04, 2.01], [7.05, 6.38, 6.99], [10.58, 7.78, 9.7], [8.55, 5.32, 8.93], [10.11, 6.73, 4.63], [3.4, 0.63, 4.47], [0.36, 0.98, 4.19]]}}, "density": {"method": "The volume that VASP's r²SCAN+rVV10 gave after the learned potential's quench.", "known_error": "It was 4% from the measured density (root mean square) in 45 oxide glasses and dense films.", "g_per_cm3": 3.84}, "thermal_conductivity": {"method": "Calculated by the harmonic theory of Allen and Feldman, in r²SCAN+rVV10 without spin, by our plane-wave PAW DFT code. That relaxed the cell's atoms again at its volume, to 0.003 eV/Å, and found its force constants by perturbation theory, at 500 eV and Γ. They were interpolated to 4×4×4 wavevectors, with the long-ranged forces of the Born charges. A mode's diffusivity sums its couplings to the others by the heat flux, and we gave that sum's delta function a Gaussian's standard deviation of 1.6 meV, which is four spacings of the lower half of the modes. The modes have Bose–Einstein statistics, and the structure is frozen at every temperature. Anharmonicity, the long free paths of sound waves, any electrons' heat and a film's interfaces are left out.", "known_error": "It usually reads low, and it failed its check on films. For about 55 bulk oxide glasses at room temperature, it gave a median 0.8 of the measured value, and 0.65 to 1.1 for eight in ten. About a quarter of those were measured as diffusivities, which we multiplied by our own heat capacities. For 19 oxide and nitride films the median was 0.8 too, but that range was 0.5 to 1.6, and it predicted the changes between one laboratory's films no better than assuming none. In–Zn and In–Ga–Zn oxides read 0.45 to 0.75, and no oxide of Hf or Zr could be checked. Other temperatures are nearly unchecked, and the cold values can be much lower still, as Si₃N₄'s was at 100 K.", "at_300_k_w_per_m_k": 0.967, "along_x_y_and_z_at_300_k_w_per_m_k": [0.901, 0.976, 1.02], "by_temperature_w_per_m_k": {"100 K": 0.38, "150 K": 0.593, "200 K": 0.756, "250 K": 0.876, "300 K": 0.967, "400 K": 1.09, "500 K": 1.16, "600 K": 1.21}}, "dielectric_response": {"method": "Perturbation theory in r²SCAN+rVV10 by our DFT code, on a shifted 2×2×2 mesh, with the ions' part from the harmonic modes at Γ. One soft mode can dominate that part in a cell.", "known_error": "These weren't themselves checked against measurements. In 356 oxide cells both constants were a median 2% above those of a method in VASP, whose static constant erred by about 25% against measured oxides. That one was 1.6 to 1.8 times too high for five of nine films with much La or Zr, and only 0.4 to 0.6 of the four highest measured constants, those of Nb₂O₅, SrTa₂O₆, LaLuO₃ and a bismuth borate.", "electronic_dielectric_constant": 3.87, "static_dielectric_constant": 11.5, "mean_born_charges_e": {"Al": 2.75, "La": 3.99, "N": -2.49, "O": -2.12, "Si": 3.22}}, "run_times": ["r²SCAN+rVV10 relaxation, perturbation theory with a field and Allen–Feldman sums in our DFT code (99 atoms): 391 s on 16 vCPUs (AMD EPYC)."]}